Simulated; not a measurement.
{"formula": "FePt5Bi", "space_group": "P4/mmm", "property": "relaxed structure and formation energy", "method": {"name": "r²SCAN", "program": "dft", "known_error": "On magnetic metals in our tests, it missed measured formation enthalpies by 0.08 eV per atom and volumes by 2% on average. Its competing phases and elements may have used any of our builds. Put on one zero, their energies agreed within 0.13 meV per atom in nine of ten, but about one magnetic run in fifty ended in another state."}, "notes": ["A learned potential took the relaxation's first steps, and DFT finished it. No distortion of lower symmetry was looked for, except any that an order of spins or orbitals brings, so the crystal may be unstable against one.", "The values with spin–orbit coupling rest on a further run, with no atom moved and the spins started along c. All the others leave it out. In our tests on four compounds of Pb, formation energies lay 0.12 eV per atom below measured enthalpies on average without the coupling, and 0.03 below with it.", "The hull is built from a list of measured and predicted phases of these elements, in the same method. Most of those were relaxed by a learned potential and then loosely by DFT, which in a few left the potential's cell as it was.", "In our tests the cohesive energies of 22 transition metals missed by 0.4 eV per atom on average, and a compound carries its elements' errors in proportion.", "Without spin–orbit coupling, which lowers free atoms of Tl, Pb, Bi and Po, the cohesive energy is too high.", "The states at the Fermi level are averaged over about 0.1 eV.", "A label such as Pt1 counts that element's sites, in the structure's order.", "The formation energy is relative to ferromagnetic bcc Fe, fcc Pt and rhombohedral Bi.", "Our list of phases has no other structure of this formula, so none was compared.", "r²SCAN puts the magnetic metals Cr, Fe and Co too low in energy beside many of their compounds, so one that has been made can seem unstable, most of all where that element is among its competing phases. In our tests, the formation energies of CoSb, Co₂P, Zr₂Co, HfCo₂, FeGe, FeSi and Cr₃Si lay about 0.1 to 0.2 eV per atom above measured ones, but those of Pt's alloys with Cr or Fe (CrPt₃, FePt, FePt₃ and Fe₃Pt) lay about as far below.", "r²SCAN can give a metal moments that are too large, or that the real one lacks, and can choose the wrong order."], "structure": {"cell": {"a": 3.926, "c": 7.903}, "sites": [["Fe", "1a", 0, 0, 0], ["Pt", "1c", 0.5, 0.5, 0], ["Pt", "4i", 0, 0.5, 0.2399], ["Bi", "1d", 0.5, 0.5, 0.5]], "relaxed_in": "r²SCAN", "before_relaxation": {"source": "a calculated one from the Alexandria database", "space_group": "P4/mmm", "cell": {"a": 3.939, "c": 8.051}, "sites": [["Fe", "1a", 0, 0, 0], ["Pt", "1c", 0.5, 0.5, 0], ["Pt", "4i", 0, 0.5, 0.239], ["Bi", "1d", 0.5, 0.5, 0.5]]}}, "values": {"formation_energy_eV_per_atom": -0.198, "energy_above_hull_meV_per_atom": 63, "cohesive_energy_eV_per_atom": 5.25, "band_gap_eV": 0.0, "states_at_fermi_level_per_eV_per_atom": 0.48, "unenhanced_sommerfeld_coefficient_mJ_per_K2_per_mol_of_atoms": 1.12, "density_g_per_cm3": 16.91, "volume_Å3_per_atom": 17.4, "magnetic_order": "antiferromagnetic", "kind_of_order_is_decided_in_this_method": true, "net_moment_μB_per_formula_unit": 0.0, "formation_energy_with_spin_orbit_eV_per_atom": -0.14, "band_gap_with_spin_orbit_eV": 0.0, "states_at_fermi_level_with_spin_orbit_per_eV_per_atom": 0.5, "dimensions_of_bonding": 3, "is_polar": false, "nearest_neighbours_Å": {"Fe–Pt": 2.73, "Pt–Pt": 2.73, "Pt–Bi": 2.84}, "neighbours": {"Fe": "12 Pt (8 at 2.73 and 4 at 2.78 Å) [cuboctahedron]", "Pt1": "8 Pt at 2.73 Å and 4 Fe at 2.78 Å [cuboctahedron]", "Pt2": "2 Fe at 2.73 Å, 6 Pt (2 at 2.73 and 4 at 2.78 Å) and 2 Bi at 2.84 Å", "Bi": "8 Pt at 2.84 Å"}, "shortest_distances_of_other_pairs_Å": {"Fe–Fe": 3.93, "Bi–Bi": 3.93}, "lowest_mixture_of_other_formulas": [{"formula": "FePt5", "space_group": "Cmmm", "share_of_atoms": 0.429, "formation_energy_eV_per_atom": -0.225, "structure_is_from": "OQMD"}, {"formula": "PtBi", "space_group": "P6_3/mmc", "share_of_atoms": 0.286, "formation_energy_eV_per_atom": -0.277, "structure_is_from": "the Materials Project"}, {"formula": "FePt3", "space_group": "Pm-3m", "share_of_atoms": 0.286, "formation_energy_eV_per_atom": -0.297, "structure_is_from": "the Materials Project"}], "energy_above_that_mixture_meV_per_atom": 63}, "run_times": {"relaxation_and_ground_state": ["The learned potential PET-OMat, first guess at the structure, which DFT may not use (7 atoms): 9 s on 4 vCPUs (Intel Xeon).", "r²SCAN single point, 11 runs: from 10 s (7 atoms, 294 k-points, light settings) to 42 s (7 atoms, 810 k-points, spin-polarised) on 4 vCPUs (Intel Xeon), summing to 4.0 min.", "r²SCAN single point, 3 runs (14 atoms, spin-polarised): from 8 s (150 k-points, light settings) to 17 s (392 k-points) on 16 vCPUs (Intel Xeon), summing to 34 s.", "r²SCAN relaxation (7 atoms, 294 k-points, spin-polarised, 5 steps): 7 s on 16 vCPUs (Intel Xeon).", "r²SCAN single point with band energies (14 atoms, 392 k-points, bands at 111 k-points, spin-polarised): 36 s on 16 vCPUs (Intel Xeon).", "r²SCAN single point with density of states (14 atoms, 98 k-points, 784-point k-mesh for the density of states, spin-polarised): 22 s on 16 vCPUs (Intel Xeon).", "r²SCAN+SOC single point with density of states (14 atoms, 98 k-points, 784-point k-mesh for the density of states): 1.8 min on 16 vCPUs (Intel Xeon).", "Together these used 72 vCPU-minutes."]}}